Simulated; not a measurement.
{"formula": "PtZnSn", "space_group": "Pnma", "property": "optical response and colour of a metal", "method": {"name": "r²SCAN", "program": "dft", "known_error": "In our tests on 21 metals, its reflectance near 633 nm missed the measured one by 4 percentage points in the median, but by 19 to 28 in copper, TiN and AuAl₂, and in an earlier test by 38 in VN."}, "notes": ["The spectrum is that of independent particles, without local fields or spin–orbit coupling. The free electrons' damping isn't calculated, but taken as 0.1 eV. The transitions between bands are smeared by 0.1 eV, and their lifetimes, which would smooth peaks and dips, are left out.", "A reflectance is a flat surface's at normal incidence, and the colour is that of its mirror reflection in daylight. They and ε are means over polarisations. The film is free-standing and has that mean ε, and the sunlight is AM1.5G. The sphere is far smaller than the wavelength, and a value for a range is a mean over photon energy. The dip is the lowest clear local minimum from 390 to 750 nm, and its place is only rough.", "The lowest plasmon is taken as the first energy at which ε₁ rises through zero with an ε₂ under 2, or under 5 if that zero is sharp. The strongest peak of energy loss can lie far higher. Over 8 eV ε₁ often grazes zero, so the plasmon can be many eV wide, and another zero could have counted. Its energy hasn't been tested against measurement."], "caution": "The crystal's structure or ground state is in some doubt; see the notes after the results.", "values": {"unscreened_plasma_energy_of_free_electrons_eV": 6.41, "least_unscreened_plasma_energy_over_polarisations_eV": 6.05, "polarisation_of_plasmon_and_onset": "along b", "lowest_plasmon_eV": 14.53, "interband_onset_eV": null, "reflectance_percent": {"450 nm": 42, "550 nm": 67, "633 nm": 78, "650 nm": 79}, "permittivity_at_633_nm": {"ε1": -14, "ε2": 8.0}, "dip_in_reflectance": {"wavelength_nm": 420, "reflectance_percent": 39}, "interband_ε2": {"0.5 eV": 90, "0.75 eV": 71, "1 eV": 37, "1.25 eV": 21, "1.5 eV": 15, "2 eV": 7.2, "3 eV": 8.3, "5 eV": 4.5}, "plasmonic_quality_−ε1/ε2_at_633_nm": 1.7, "colour_CIELAB": {"L*": 85, "a*": 1, "b*": 22, "C*": 22}, "sunlight_absorbed_by_an_opaque_piece_percent": 26, "daylight_through_a_10_nm_film_percent": 44, "width_of_hyperbolic_range_eV": 0.0, "absorption_of_a_small_sphere_in_water_um2_per_um3": {"400 to 700 nm": 28, "700 to 1350 nm": 2.4}, "mean_interband_ε2_from_800_to_2500_nm": 46}, "structure": {"cell": {"a": 8.795, "b": 4.407, "c": 6.095}, "sites": [["Pt", "4c", 0.1192, 0.25, 0.2516], ["Zn", "4c", 0.3854, 0.25, 0.9936], ["Sn", "4c", 0.3644, 0.25, 0.5007]], "relaxed_in": "r²SCAN", "starting_structure": "a calculated one from the Alexandria database"}, "ground_state": {"method": "r²SCAN", "program": "dft", "energy_above_hull_meV_per_atom": 27, "magnetic_order": "none"}, "notes_on_the_results": {"notes": ["The free electrons' plasma energy is 6.41 eV (6.0 along a, 7.0 along b and 6.2 along c). The plasmon is given for light polarised along b, where the crystal conducts best. That polarisation's ε₁ first rises through zero at 2.96 eV, but with an ε₂ of 7.2 that is too damped to count as a plasmon. The lowest zero that is sharp, or has little loss, is the plasmon at 14.53 eV.", "Up to 8 eV, the mean ε₂ of the transitions between bands has a local peak of 11 at 3.6 eV. For light polarised along b, the ε₂ of the transitions between bands is already over 1 at 0.3 eV, the lowest energy that is looked at, so no onset is given. A clear window, in which it stays under 1 just above the plasmon, is looked for only where the plasmon lies under 5 eV.", "At 633 nm, depending on the polarisation, it reflects 78% along a, 80% along b and 77% along c, a contrast of 3 points.", "Between 0.5 and 5 eV, a small sphere of it in water absorbs with its most prominent peak at 4.90 eV, where its cross-section for each volume is 101 μm² per μm³ and ε is −2.4 + 4.0i for the polarisation that absorbs most. The sphere's plasmon needs ε₁ near −3.5 and a small ε₂.", "From 2.83 eV to 3.49 eV, ε₁ is negative for one polarisation and positive for another, and that is the widest of several such stretches. But to count as hyperbolic it has to be larger in size than ε₂ in both, and no such range is 0.05 eV wide. Within that stretch it comes nearest at 3.36 eV, where ε is −1.4 + 11i along a, 1.1 + 9.9i along b and −0.54 + 11i along c.", "The remaining notes are on the crystal's structure and ground state.", "Another structure of this formula, one from OQMD in space group F-43m, lies 19 meV per atom below the crystal."]}, "run_times": {"this_property": ["r²SCAN single point with independent-particle optics (12 atoms, 240 k-points, 60-point k-mesh for the optics, 181 bands, k·p interpolation between the k-points): 83 s on 4 vCPUs (AMD EPYC)."]}}